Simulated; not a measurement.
{"formula": "InNpO4(OH)2", "space_group": "P-1", "property": "spin–orbit splittings at the band edges", "method": {"name": "r²SCAN with spin–orbit coupling", "program": "our DFT code", "known_error": "In our tests on 11 semiconductors with no atom heavier than tellurium, r²SCAN's split-off energies were typically 5% under the measured ones (in Carrier and Wei, arXiv:cond-mat/0403409), while its gaps are usually too narrow, and its spin splittings have had only one test against measurement (Sakano et al., arXiv:1205.3005)."}, "notes": ["The bands, and so the gap, were made self-consistent with spin–orbit coupling, with no atom moved.", "The crystal has an inversion, which with time reversal keeps every level twofold, so no band's spins are split.", "Coordinates of k are in the reciprocal axes of the conventional cell.", "The remaining notes are on the crystal's structure and ground state.", "Where empty 5f levels set the gap, that in r²SCAN can be far narrower than a hybrid functional's, and we haven't tested it against measurement.", "With spin–orbit coupling a gap in r²SCAN is usually too narrow, so it needn't be nearer the real one than the gap without."], "values": {"r²SCAN_gap_without_the_coupling_eV": 1.33, "r²SCAN_gap_with_the_coupling_eV": 1.17, "valence_top_at": "zone-boundary point k = (0.5, 0.5, 0.5)", "conduction_bottom_at": "zone-boundary point k = (0.5, 0.5, 0)", "valence_spin_splitting_meV": 0, "valence_spin_splitting_coefficient_α_eV_Å": 0, "conduction_spin_splitting_meV": 0, "conduction_spin_splitting_coefficient_α_eV_Å": 0}, "structure": {"cell": {"a": 5.058, "b": 5.182, "c": 5.702, "alpha": 63.04, "beta": 67.53, "gamma": 64.31}, "sites": [["In", "1a", 0, 0, 0], ["Np", "1h", 0.5, 0.5, 0.5], ["O", "2i", 0.0783, 0.7576, 0.7574], ["O", "2i", 0.2665, 0.5828, 0.2667], ["O", "2i", 0.396, 0.1388, 0.7312], ["H", "2i", 0.1066, 0.2603, 0.2381]], "relaxed_in": "r²SCAN", "starting_structure": "a calculated one from the Alexandria database"}, "ground_state": {"method": "r²SCAN", "program": "our DFT code", "energy_above_hull_meV_per_atom": 63, "magnetic_order": "none"}, "repeats": [{"of": "a study of the band edges with spin–orbit coupling", "report": ["VASP calculated the crystal again in r²SCAN with spin–orbit coupling, self-consistently and with no atom moved. VASP's levels were taken at the k-points of our DFT code's edges. The bands without the coupling are our DFT code's.", "Band gap with the coupling: 1.13 eV, indirect, from the zone-boundary point k = (0.5, 0.5, 0.5) to the zone-boundary point k = (0.5, 0.5, 0). At the valence edge's k-point the direct gap is only 11 meV wider. Here k is in the reciprocal axes of the conventional cell.", "Without the coupling, the conduction edge at the zone-boundary point k = (0.5, 0.5, 0.5) has three levels within 876 meV. With it, the second pair of levels there lies 764 meV higher than the first, and the third 1.15 eV higher. The closest fit to one threefold level has a split-off energy of 653 meV. That doesn't count as a value, since they may be unrelated f levels of Np.", "Without the coupling, the valence edge isn't a threefold level that lies clear of the other bands, so it gets no split-off energy.", "The crystal has an inversion, which with time reversal keeps every level twofold, so no band's spins are split."]}], "notes_on_the_results": {"notes": ["Without the coupling, the conduction edge at the zone-boundary point k = (0.5, 0.5, 0.5) has three levels within 876 meV. With it, the second pair of levels there lies 740 meV higher than the first, and the third 1.15 eV higher. The closest fit to one threefold level has a split-off energy of 638 meV. That doesn't count as a value, since they may be unrelated f levels of Np.", "Without the coupling, the valence edge isn't a threefold level that lies clear of the other bands, so it gets no split-off energy."]}, "run_times": {"this_property": ["Our DFT code, r²SCAN+SOC single point with band energies (10 atoms, 80 k-points, with a search for the band edges over many further k-points): 35 s on 16 vCPUs (AMD EPYC)."]}}